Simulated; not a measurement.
{"step": "CCHCHCC* → CCHCHC* + C*", "face": "Rh(211)", "about": "Part of a network of reactions for the thermal atomic layer deposition of Rh on itself. The slab was cut from the crystal at rev-vdW-DF2's lattice (a = 3.811 Å), and is 8.4 Å thick, with its lowest 50% of atoms held. It has (111) terraces three atoms wide, between (100) steps. In rev-vdW-DF2's tests of this slab with Cl, CO and an adatom, a finer k-mesh than the energies' moved an energy of adsorption by up to 0.02 eV (1.3%), a wider cell (where the site was the same) by 0.006 eV (0.4%), and more held layers by 0.03 eV (1.7%), where the percentages are of those energies' mean size. The clean slab has no moment in rev-vdW-DF2, but r²SCAN+rVV10 has a magnetic state that is 2 meV an atom lower, which isn't used.", "method": "Plane-wave PAW DFT in our DFT code. rev-vdW-DF2 made the structures and vibrations, from starts that learned potentials proposed, and r²SCAN+rVV10, optB88-vdW and RPBE are single points on those structures. optB88-vdW is close kin to rev-vdW-DF2, so their agreement shows little, and RPBE has no dispersion, so it binds large fragments too weakly. A star marks what is adsorbed. Each fragment is alone in its cell on a clean face, where a film that grows is crowded and rough. Energies are electronic, with no zero-point energy unless they say so. The slab is Rh72, with its lowest 36 atoms held, in a cell of 1.07 nm² by 25 Å, with a dipole correction. Its k-mesh is 2×2 shifted for structures and 3×3 for energies, which are extrapolated from a Gaussian smearing of 0.2 eV. Each energy had a search for lower electronic states. rev-vdW-DF2's also tested for a magnet, and the other methods have spin only where it found one. Wavenumbers are with the slab held still, so by the reduced mass the stretch of a bond to one of its atoms is too low, by up to about half where that atom is much the lighter. Reactants and products are each at their lowest found, and apart, from runs that aren't among those timed here. Atoms count as bonded within 1.22 times the sum of their covalent radii plus 0.1 Å, and hollows of different stacking aren't told apart.", "search": "The learned potential PET-MAD began 18 scans and 40 guesses with the bonds half made, and refined the lowest, which it also tried at 24 other places. Another learned potential climbed from 32 copies of the lowest tops. DFT tried 4 of the lowest paths, and a lower one may exist. Moves between sites and conformers are taken to be faster than the step. One calculator jumped between all these structures, which is the likely cause of any warning on its trajectory's energy.", "known_errors": ["Against 15 barriers of small molecules on Ru, Rh, Ir and NiAl, derived from measurements (three are those of functionals that match molecular beams, one of them RPBE), the mean absolute error was 0.41 eV (46% of the mean size) in rev-vdW-DF2, 0.50 (55%) in r²SCAN+rVV10, 0.35 (39%) in optB88-vdW and 0.16 (18%) in RPBE. On average rev-vdW-DF2 put the 7 from the gas 0.56 eV (77%) too low, the 5 splittings on the surface 0.29 eV (31%) too low and the 3 recombinations 0.28 eV (22%) too high. In rev-vdW-DF2, 29 differences between them of over 0.2 eV (0.87 on average) were 58% off, and 86% had the right sign. So rev-vdW-DF2 missed our pass mark (0.2 eV and 25%, with differences under 50% off and 85% right in sign). RPBE met it. Trends between faces are barely tested. No measured case had a halogen, a precursor or a large ligand, or was on Mo or a silicide.", "A random 162 steps were searched again on PET-MAD alone, about three times as hard and from another seed. In rev-vdW-DF2 its top was over 0.1 eV lower (about 14% of a typical barrier) in 24, and that much higher in 11. Only 10 of the lower ones were converged saddles that lead to the products, and those were at most 0.5 eV lower.", "As a test of the program alone, VASP made r²SCAN+rVV10 single points on the same structures for 1099 steps of smaller fragments without spin. Its barriers differed from our DFT code's by a mean 0.004 eV (0.6% of their mean size), and by at most 0.03."], "outcome": "The top is a saddle that was converged on DFT's forces, with a negative curvature along its mode. DFT relaxations from its two sides gave the structures before and after it. Those could stop at 0.05 eV/Å, so either may be a shelf and no true minimum.", "top_above_the_reactants_eV": {"rev-vdW-DF2": 1.31, "r²SCAN+rVV10": 1.33, "optB88-vdW": 1.4, "RPBE": 1.4, "range": "0.09 eV, 7% of their mean size (0.09 eV without RPBE)"}, "reaction_energy_eV": {"rev-vdW-DF2": -0.3, "r²SCAN+rVV10": -0.46, "optB88-vdW": -0.18, "RPBE": -0.21, "range": "0.28 eV, 97% of their mean size (0.28 eV without RPBE)", "signs": "agree"}, "rates": {"about": "By transition-state theory, at kT/h over the highest in free energy of the top and the two sides, with no tunnelling, diffusion or count of equivalent paths. Where two fragments meet, a constant is per site, and is to be multiplied by both coverages. The adsorbate's atoms vibrate harmonically on a rigid slab, with imaginary modes and those under 50 cm⁻¹ raised to that, which understates the entropy of what is loosely bound.", "°C": [200, 300, 400], "forward": {"rev-vdW-DF2_zero_point_change_to_the_top_eV": -0.06, "rev-vdW-DF2_prefactor_over_the_top_at_300_°C_per_s": "1.4e+13", "log10_rate_constant_per_s": {"rev-vdW-DF2": [-0.2, 2.2, 3.9], "r²SCAN+rVV10": [-0.4, 2.0, 3.7], "optB88-vdW": [-1.2, 1.4, 3.2], "RPBE": [-1.1, 1.4, 3.2], "range": [1.0, 0.8, 0.7], "range_without_RPBE": [1.0, 0.8, 0.7]}}, "backward": {"rev-vdW-DF2_zero_point_change_to_the_top_eV": -0.03, "rev-vdW-DF2_prefactor_over_the_top_at_300_°C_per_s": "1.5e+13", "log10_rate_constant_per_s": {"rev-vdW-DF2": [-3.7, -0.7, 1.4], "r²SCAN+rVV10": [-5.6, -2.3, 0.0], "optB88-vdW": [-3.4, -0.5, 1.6], "RPBE": [-3.7, -0.7, 1.4], "range": [2.2, 1.8, 1.6], "range_without_RPBE": [2.2, 1.8, 1.6]}}}, "in_rev-vdW-DF2": {"apart": {"CCHCHCC*": "C to 3 Rh (×2); C to 2 Rh; C to 1 Rh", "C*": "C to 5 Rh", "CCHCHC*": "C to 3 Rh (×2); C to 1 Rh (×2)"}, "along_the_path": {"before": {"eV_against_the_top_on_the_structures_mesh": -1.17, "parting_C1–C2_Å": 1.41, "bonded": "C to 4 Rh (×2); C to 2 Rh; C to 1 Rh (×2)"}, "top": {"eV_against_the_top_on_the_structures_mesh": 0.0, "parting_C1–C2_Å": 2.03, "bonded": "C to 4 Rh (×2); C to 3 Rh; C to 1 Rh (×2)"}, "after": {"eV_against_the_top_on_the_structures_mesh": -1.04, "parting_C1–C2_Å": 3.06, "bonded": "C to 5 Rh; C to 3 Rh; C to 4 Rh"}}, "at_the_top": {"bonds_to_the_slab_Å": {"C1–Rh(s)": [1.97, 2.03, 2.04, 2.12], "C2–Rh(s)": [1.89, 2.06, 2.37], "C3–Rh(s)": [2.22], "C5–Rh(s)": [2.41], "C7–Rh(s)": [1.99, 2.05, 2.18, 2.31]}, "own_bonds_Å": {"C2–C3": 1.43, "C3–H4": 1.09, "C3–C5": 1.41, "C5–H6": 1.09, "C5–C7": 1.45}, "bader_charge_e": -0.97, "bader_charges_e": {"C1": -0.42, "C2": -0.24, "C3": -0.05, "H4": 0.08, "C5": -0.05, "H6": 0.08, "C7": -0.36}, "work_function_eV": {"clean": 5.15, "with_it": 4.81}, "d_band_centre_of_the_bonded_atoms_when_clean_eV": -1.77, "largest_move_of_a_slab_atom_Å": 0.3, "wavenumbers_cm-1": "507i 207 259 267 344 365 380 428 433 487 564 760 775 856 1024 1092 1136 1323 1336 3055 3076", "structure_Å": "C1 0.00 0.00 0.05; C2 1.82 0.83 0.39; C3 2.74 0.33 1.37; H4 3.02 0.92 2.24; C5 3.12 -1.02 1.18; H6 3.83 -1.50 1.87; C7 2.39 -1.83 0.23; Rh(s) 1.60 -0.30 -1.31; Rh(s) -0.53 1.39 -1.34; Rh(s) -1.94 -0.34 0.09; Rh(s) 0.23 -2.02 0.11; Rh(s) 4.02 0.53 -0.43; Rh(s) 1.87 2.41 -0.66; Rh(s) 3.66 -2.04 -1.38; Rh(s) 2.21 -3.80 0.01"}}, "run_times": ["a search for a fragment's poses with the learned potential PET-MAD (79 atoms): 786 s on 16 vCPUs (Intel Xeon).", "a search for a step's saddles with the learned potential PET-MAD (79 atoms): 411 s on 16 vCPUs (AMD EPYC).", "rev-vdW-DF2 search for a saddle and its ends in our DFT code, with the learned potential PET-MAD choosing the steps, 2 runs (79 atoms): 633 to 1,075 s each on 16 vCPUs (AMD EPYC, Intel Xeon).", "rev-vdW-DF2 relaxation of a slab in our DFT code (72 atoms): 34 s on 16 vCPUs (AMD EPYC).", "rev-vdW-DF2 single point on a slab in our DFT code, with a search for lower electronic states, 3 runs (72 to 79 atoms): 25 to 363 s each on 16 vCPUs (AMD EPYC).", "r²SCAN+rVV10 single point on a slab in our DFT code, with a search for lower electronic states, 2 runs (72 to 79 atoms): 122 to 610 s each on 16 vCPUs (AMD EPYC, Intel Xeon).", "optB88-vdW single point on a slab in our DFT code, with a search for lower electronic states, 2 runs (72 to 79 atoms): 38 to 78 s each on 16 vCPUs (AMD EPYC, Intel Xeon).", "RPBE single point on a slab in our DFT code, with a search for lower electronic states, 2 runs (72 to 79 atoms): 29 to 120 s each on 16 vCPUs (AMD EPYC, Intel Xeon).", "searches for saddles and their ends with a learned potential, and not DFT (79 atoms): 11 s on one shared H100.", "rev-vdW-DF2 force constants of an adsorbate by finite differences in our DFT code, 2 runs (79 atoms): 701 to 881 s each on 16 vCPUs (Intel Xeon)."]}